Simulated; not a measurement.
{"molecule": "TaMe2", "what": "The cross section and rate for the ionisation of dimethyltantalum by electrons, with its polarisability, in the gas", "formula": "C2H6Ta", "ligands": {"Me": "methyl"}, "about": "Each species is calculated as one molecule in vacuum, in its lowest form found. Molecules are chosen to fill series, and some have never been made.", "series": ["The ions of MMe2, in the gas", "The ions of TaX2, in the gas", "The ions of TaMeₙ, in the gas", "The ions of TaMe₂₋ₙClₙ, in the gas"], "method": {"structure": "The lowest form found of the neutral, a doublet, from starts that the learned potential OrbMol-v2 proposed. It was relaxed in ωB97X-D3(BJ), in PySCF.", "cross_section": "The binary-encounter-Bethe (BEB) model of Kim and Rudd (Phys. Rev. A 50, 3954), a formula with no fitted constant, on the binding and kinetic energies of Hartree–Fock orbitals from PySCF 2.15.1. Those are in def2-TZVP. The level with the largest share (90%) of the orbital that ωB97X-D3(BJ)'s ion lacks is moved to ωB97M-V's vertical ionisation energy, as is any that lies above that, and the others keep Hartree–Fock's energies, which are often too deep. The rates depend strongly on those levels, so they're rougher than the peak. It's the total over all the ions that a collision gives, but leaves out excitation followed by autoionisation. Orbitals of like energies are listed together. Atoms beyond Ne have that basis uncontracted, and SBKJC core potentials, after Huo and Kim (Chem. Phys. Lett. 319, 576). Ionisation from those cores is left out.", "on_G₀W₀'s_levels": "The same sum, on ωB97X-D3(BJ)'s orbitals in that basis, with their binding energies from PySCF's G₀W₀ (density-fitted, by analytic continuation), and with no level moved. Each estimates a band of the photoelectron spectrum, without spin–orbit coupling, though beyond about 20 eV a real band often breaks up into satellites. Levels that DFT puts deeper than 40 eV only keep DFT's energies, and are marked so. A level's make-up is Löwdin's, in the free atoms' orbitals. Each spin has levels of its own, which only roughly stand for the ion's multiplets.", "dipole_and_polarisability": "ωB97M-V without its VV10 term, in PySCF, with all electrons in x2c-TZVPPall and diffuse functions. The polarisability is the electronic part alone, from the dipole in small static fields."}, "checks_against_measurements": ["On 1 measured peak cross section of a transition metal's compound, BEB on Hartree–Fock's levels is off by 0.30 Å² (2.0%), but that is too few to judge. BEB on G₀W₀'s levels is off by 9.7%.", "The rates, and the cross sections away from the peak, aren't checked.", "On 23 measured first photoelectron bands of transition metals' compounds (mostly closed shells), G₀W₀ is off by a mean of 0.25 eV (2.6%) and at most 0.7 eV, which passes the limit of 5% that was set beforehand. Their deeper levels aren't checked.", "On 16 measured polarisabilities (of hydrides, halides, three metallocenes and OsO4), ωB97M-V is off by a mean of 0.31 Å³ (3.6%), which passes the limit of 6% that was set beforehand, as do its trends. It had no case like this one, so this counts as unchecked."], "doubts": ["Some of these results are doubtful; see the notes after them."], "vertical_ionisation_energy_eV": {"ωB97M-V": 6.8, "PBE0-D3(BJ)": 6.62, "r²SCAN-D4": 6.66, "B2GP-PLYP-D3(BJ)": 6.67, "CCSD(T)": 6.79}, "Hartree–Fock_orbitals_[binding_eV,kinetic_eV,electrons]": [[7.3, 25.5, 1, "moved to the ionisation energy"], [7.6, 21.6, 1], [8.3, 38.2, 1], [10.7, 33.9, 2], [11.7, 29.7, 2], [14.8, 24.8, 6], [15.2, 25.2, 2], [24.9, 33.3, 4], [47.7, 46.8, 2], [48.8, 46.3, 3], [49.8, 45.7, 1], [87.4, 35.9, 2], [304.5, 435.9, 4]], "BEB_cross_section_Å²": {"8 eV": 0.298, "10 eV": 1.16, "12 eV": 2.11, "15 eV": 3.63, "20 eV": 6.48, "30 eV": 9.85, "50 eV": 12.1, "70 eV": 12.3, "100 eV": 11.6, "200 eV": 8.87, "500 eV": 5.09, "1000 eV": 3.06}, "its_peak": {"eV": 64, "Å²": 12.3}, "BEB_rate_coefficient_for_Maxwellian_electrons_m³_per_s": {"kT = 2 eV": {"value": 1.3e-15, "with_the_methods'_highest_and_lowest_ionisation_energies": [1.3e-15, 1.4e-15]}, "kT = 3 eV": {"value": 6.3e-15, "with_the_methods'_highest_and_lowest_ionisation_energies": [6.3e-15, 6.6e-15]}, "kT = 5 eV": {"value": 2.8e-14, "with_the_methods'_highest_and_lowest_ionisation_energies": [2.8e-14, 2.9e-14]}, "kT = 10 eV": {"value": 1.1e-13, "with_the_methods'_highest_and_lowest_ionisation_energies": [1.1e-13, 1.1e-13]}}, "on_G₀W₀'s_levels": {"G₀W₀_levels_[binding_eV,kinetic_eV,electrons,make-up]": [[6.5, 22.5, 1, "49% Ta 5d, 48% Ta 6s"], [6.9, 37.8, 1, "96% Ta 5d"], [7.1, 22.9, 1, "48% Ta 6s, 45% Ta 5d"], [9.9, 35.1, 2, "64% C 2p, 26% Ta 5d"], [10.9, 29.9, 2, "69% C 2p"], [14.1, 25.4, 6, "57% C 2p, 37% H 1s"], [14.3, 25.8, 2, "57% C 2p, 34% H 1s"], [21.8, 34.1, 4, "51% C 2s, 40% H 1s"], [44.4, 46.6, 5, "99% Ta 5p", "DFT's"], [45.0, 46.4, 1, "99% Ta 5p", "DFT's"], [78.9, 36.5, 2, "97% Ta 5s", "DFT's"], [278.8, 435.5, 4, "99% C 1s", "DFT's"]], "BEB_cross_section_Å²": {"8 eV": 0.668, "10 eV": 1.76, "12 eV": 3.02, "15 eV": 4.91, "20 eV": 8.03, "30 eV": 11.7, "50 eV": 13.9, "70 eV": 13.9, "100 eV": 13.0, "200 eV": 9.87, "500 eV": 5.61, "1000 eV": 3.36}, "its_peak": {"eV": 60, "Å²": 14.0}, "BEB_rate_coefficient_for_Maxwellian_electrons_m³_per_s": {"kT = 2 eV": 2e-15, "kT = 3 eV": 8.9e-15, "kT = 5 eV": 3.7e-14, "kT = 10 eV": 1.3e-13}, "agreement": "Its first level, at 6.50 eV, is 3% below ωB97M-V's vertical ionisation energy without its spin–orbit shift. Its peak is 14% above that on Hartree–Fock's levels, and its rate at kT = 3 eV is 42% above theirs."}, "in_ωB97M-V": {"dipole_moment_D": 0.01, "mean_polarisability_Å³": 14.1}, "atoms_in_ωB97X-D3(BJ)_Å": "Ta 0.000 0.000 0.000; C -0.379 1.083 -1.761; H -1.200 1.789 -1.877; H -0.472 0.291 -2.531; H 0.579 1.609 -1.945; C -0.990 -0.054 1.853; H -1.206 -1.132 1.993; H -0.194 0.219 2.574; H -1.887 0.520 2.082", "notes_on_the_results": {"doubts": ["In the reference determinant of CCSD(T), TaMe2 is a mixture of spins (⟨S²⟩ is 1.10, against 0.75 for a pure doublet), which makes CCSD(T) and B2GP-PLYP-D3(BJ) less sure."]}, "run_times": ["ωB97X-D3(BJ) relaxations of a neutral species, with its vibrations, and its single points in four functionals and with spin–orbit coupling, and its ions at that structure, its Hartree–Fock orbitals and its dipole in small fields, in PySCF (9 atoms): 1,461 s on 4 vCPUs (AMD EPYC).", "ωB97X-D3(BJ) single points of a neutral and its cation, with the neutral's Hartree–Fock orbitals and G0W0 levels, in PySCF (9 atoms): 51 s on 4 vCPUs (AMD EPYC)."]}